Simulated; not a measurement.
{"formula": "Np2AsN2", "space_group": "P-3m1", "property": "optical response and colour of a metal", "method": {"name": "r²SCAN", "program": "dft", "known_error": "In our tests on 21 metals, its reflectance near 633 nm missed the measured one by 4 percentage points in the median, but by 19 to 28 in copper, TiN and AuAl₂, and in an earlier test by 38 in VN."}, "notes": ["The spectrum is that of independent particles, without local fields or spin–orbit coupling. The free electrons' damping isn't calculated, but taken as 0.1 eV. The transitions between bands are smeared by 0.1 eV, and their lifetimes, which would smooth peaks and dips, are left out.", "A reflectance is a flat surface's at normal incidence, and the colour is that of its mirror reflection in daylight. They and ε are means over polarisations. The film is free-standing and has that mean ε, and the sunlight is AM1.5G. The sphere is far smaller than the wavelength, and a value for a range is a mean over photon energy.", "The lowest plasmon is taken as the first energy at which ε₁ rises through zero with an ε₂ under 2, or under 5 if that zero is sharp. The strongest peak of energy loss can lie far higher. Over 8 eV ε₁ often grazes zero, so the plasmon can be many eV wide, and another zero could have counted. Its energy hasn't been tested against measurement.", "The remaining notes are on the crystal's structure and ground state.", "A partly filled 5f shell has several states in r²SCAN, and a calculation can end in one that is up to 0.1 eV per atom above the lowest, with another gap and another ranking of the magnetic orders. In our tests, r²SCAN's volumes for metals with moments on uranium, plutonium or americium ran from 6% too small to 15% too large.", "The ground state's moments on neptunium are the spins alone, without the orbital moments that spin–orbit coupling brings. The real moments on neptunium, and their order, may be quite different, and in many such metals they vanish.", "DFT can miss strong correlation in the 5f bands of neptunium, so the real states at the Fermi level may be quite different.", "r²SCAN can give a metal moments that are too large, or that the real one lacks, and can choose the wrong order."], "caution": "Some of these results are doubtful; see the notes after them.", "structure": {"cell": {"a": 3.849, "c": 6.747}, "sites": [["Np", "2d", "1/3", "2/3", 0.2924], ["As", "1a", 0, 0, 0], ["N", "2d", "1/3", "2/3", 0.623]], "relaxed_in": "r²SCAN", "starting_structure": "a guess, made by putting other elements into another crystal's structure, and relaxing or resizing it with learned potentials"}, "values": {"unscreened_plasma_energy_of_free_electrons_eV": 1.75, "polarisation_of_plasmon_and_onset": "across c", "lowest_plasmon_eV": 17.25, "interband_onset_eV": null, "reflectance_percent": {"450 nm": 43, "550 nm": 46, "633 nm": 45, "650 nm": 44}, "permittivity_at_633_nm": {"ε1": 13, "ε2": 16}, "interband_ε2": {"0.5 eV": 21, "0.75 eV": 17, "1 eV": 13, "1.25 eV": 9.5, "1.5 eV": 9.0, "2 eV": 16, "3 eV": 9.2, "5 eV": 6.5}, "colour_CIELAB": {"L*": 73, "a*": -2, "b*": 4, "C*": 4}, "sunlight_absorbed_by_an_opaque_piece_percent": 58, "daylight_through_a_10_nm_film_percent": 26, "width_of_hyperbolic_range_eV": null, "absorption_of_a_small_sphere_in_water_um2_per_um3": {"400 to 700 nm": 14, "700 to 1350 nm": 4.8}, "mean_interband_ε2_from_800_to_2500_nm": 13}, "ground_state": {"method": "r²SCAN", "program": "dft", "energy_above_hull_meV_per_atom": 0, "magnetic_order": "ferromagnetic"}, "notes_on_the_results": {"notes": ["The free electrons' plasma energy is 1.75 eV (1.9 across c and 1.5 along c). The plasmon is given for light polarised across c, where the crystal conducts best. That polarisation's ε₁ first rises through zero at 0.48 eV, but with an ε₂ of 23 that is too damped to count as a plasmon. The lowest zero that is sharp, or has little loss, is the plasmon at 17.25 eV.", "Up to 8 eV, the mean ε₂ of the transitions between bands has a local peak of 17 at 2.2 eV. For light polarised across c, the ε₂ of the transitions between bands is already over 1 at 0.3 eV, the lowest energy that is looked at, so no onset is given. A clear window, in which it stays under 1 just above the plasmon, is looked for only where the plasmon lies under 5 eV.", "At 633 nm, depending on the polarisation, it reflects 44% across c and 46% along c, a contrast of 2 points.", "The absorption of a small sphere of it in water has no strong, clear peak between 0.5 and 5 eV, but rises to 44 μm² per μm³ by 5 eV. The sphere's plasmon needs ε₁ near −3.5 and a small ε₂.", "From 0.35 eV to 0.68 eV, ε₁ is negative for one polarisation and positive for another, and that is the widest of several such stretches. But to count as hyperbolic it has to be larger in size than ε₂ in both, and no such range is 0.05 eV wide. Within that stretch it comes nearest at 0.49 eV, where ε is 0.70 + 22i across c and 4.6 + 26i along c.", "These are the figures of the magnetic order that is given, and can change much with that order. The plasma energy and colour can be far off if the moments are false. Correlation, which makes the electrons of a narrow f band heavier, is left out, so the real plasma energies are probably lower. Its magnetic order, with its orbitals, has less symmetry than the structure, and so adds to any difference between polarisations. Domains, or warmth, would average that part out. r²SCAN misplaces the f levels of Np, so the transitions from or to them are unreliable.", "The order of its spins splits polarisations that the structure makes alike, so its contrast between polarisations and any hyperbolic range may owe something to that order, and aren't given as values.", "The remaining notes are on the crystal's structure and ground state.", "A distortion to a lower symmetry strains the crystal by up to 0.6%, which is averaged out in the structure that is given."]}, "run_times": {"this_property": ["r²SCAN single point with independent-particle optics (5 atoms, 1,024 k-points, 51 empty bands, k·p interpolation between the k-points, spin-polarised): 45 min on 16 vCPUs (Intel Xeon)."]}}